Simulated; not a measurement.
{"material": "RhTe", "structure_type": "space group P6_3/mmc", "space_group": "P6_3/mmc (194)", "method": "Plane-wave PAW DFT, on a perfect, fully ordered crystal. r²SCAN, PBEsol and RPBE each relaxed it at 0 K within its space group, and searched its primitive cell for a lower electronic or magnetic state. Each keeps its own lattice. The main method is r²SCAN, whose lattice and moments any further method takes, with no such search. Spin–orbit coupling is left out unless it's named. The linearised Boltzmann equation was solved with harmonic phonons and their couplings from density-functional perturbation theory. It leaves out thermal expansion, anharmonicity, defects, and scattering by other electrons or by spins. A mean resistivity is that of the mean conductivity. A mean free path is the Fermi surface's ρλ over the resistivity, unless it's weighted by the current.", "lab_check": "This method missed its lab check. At room temperature the main method differed from the measured phonon-limited resistivities of 10 compounds by a factor of 1.6 on average (7 too low). Studies of one compound can differ by 70%. It differed from 16 less certain values, most of which include defects' resistance, by a factor of 1.9 on average (15 too low).", "conventional_cell_by_method": {"r²SCAN": {"a_A": 4.0216, "c_A": 5.7077}, "PBEsol": {"a_A": 4.0086, "c_A": 5.6022}, "RPBE": {"a_A": 4.0894, "c_A": 5.7401}}, "primitive_cell_in_r²SCAN": {"vectors_A": [[4.0216, 0.0, 0.0], [-2.0108, 3.4828, 0.0], [0.0, 0.0, 5.7077]], "fractional_sites": [["Rh", 0.0, 0.0, 0.0], ["Rh", 0.0, 0.0, 0.5], ["Te", 0.3333, 0.6667, 0.25], ["Te", 0.6667, 0.3333, 0.75]]}, "by_method": {"r²SCAN": {"resistivity_uohm_cm": {"295 K": {"along a": 26.8, "along c": 21.5, "mean": 24.7}, "373 K": {"along a": 34.3, "along c": 27.4, "mean": 31.6}, "673 K": {"along a": 63.6, "along c": 50.2, "mean": 58.4}}, "at_295_K": {"mean_free_path_nm": {"along a": 4.58, "along c": 3.67}, "current_weighted_mean_free_path_nm": {"along a": 4.79, "along c": 4.34}}, "on_the_0_K_Fermi_surface": {"electron_phonon_coupling": 0.658, "transport_coupling": {"along a": 0.656, "along c": 0.875}, "log_mean_phonon_meV": 11.5, "squared_plasma_energy_eV2": {"along a": 27.0, "along c": 43.4}}}, "PBEsol": {"resistivity_uohm_cm": {"295 K": {"along a": 21.8, "along c": 19.5, "mean": 21.0}, "373 K": {"along a": 28.2, "along c": 25.0, "mean": 27.1}, "673 K": {"along a": 53.8, "along c": 46.8, "mean": 51.2}}, "at_295_K": {"mean_free_path_nm": {"along a": 5.13, "along c": 3.98}, "current_weighted_mean_free_path_nm": {"along a": 5.27, "along c": 4.62}}, "on_the_0_K_Fermi_surface": {"electron_phonon_coupling": 0.594, "transport_coupling": {"along a": 0.588, "along c": 0.795}, "log_mean_phonon_meV": 11.3, "squared_plasma_energy_eV2": {"along a": 30.2, "along c": 44.7}}}, "RPBE": {"resistivity_uohm_cm": {"295 K": {"along a": 26.5, "along c": 23.4, "mean": 25.4}, "373 K": {"along a": 34.2, "along c": 30.1, "mean": 32.7}, "673 K": {"along a": 64.9, "along c": 56.0, "mean": 61.6}}, "at_295_K": {"mean_free_path_nm": {"along a": 4.33, "along c": 3.35}, "current_weighted_mean_free_path_nm": {"along a": 4.41, "along c": 3.94}}, "on_the_0_K_Fermi_surface": {"electron_phonon_coupling": 0.66, "transport_coupling": {"along a": 0.65, "along c": 0.906}, "log_mean_phonon_meV": 10.3, "squared_plasma_energy_eV2": {"along a": 27.7, "along c": 42.1}}}, "r²SCAN with spin–orbit coupling": {"resistivity_uohm_cm": {"295 K": {"along a": 29.4, "along c": 24.9, "mean": 27.8}, "373 K": {"along a": 37.4, "along c": 31.7, "mean": 35.3}, "673 K": {"along a": 67.6, "along c": 57.6, "mean": 63.9}}, "at_295_K": {"mean_free_path_nm": {"along a": 4.3, "along c": 3.45}, "current_weighted_mean_free_path_nm": {"along a": 4.58, "along c": 4.17}}, "on_the_0_K_Fermi_surface": {"electron_phonon_coupling": 0.718, "transport_coupling": {"along a": 0.673, "along c": 0.848}, "log_mean_phonon_meV": 11.4, "squared_plasma_energy_eV2": {"along a": 24.9, "along c": 37.2}}}}, "mean_resistivity_at_295_K": {"range_across_methods_as_percent_of_their_mean": 27.0, "over_copper's_in_the_same_functional": {"r²SCAN": 14.9, "PBEsol": 13.0, "RPBE": 13.6, "r²SCAN with spin–orbit coupling": 16.7}}, "convergence_in_r²SCAN_at_295_K": {"meshes": {"electrons": [16, 16, 12], "phonons": [4, 4, 3], "scattering": [16, 16, 12]}, "compared_with": "only a scattering mesh of half the divisions", "largest_change_of_the_resistivity_along_an_axis_percent": -1.5}, "run_times": ["r²SCAN relaxation of the crystal, with a search for lower electronic states, in the DFT code (4 atoms): 59 s on 32 vCPUs (AMD EPYC 9755).", "PBEsol relaxation of the crystal, with a search for lower electronic states, in the DFT code (4 atoms): 25 s on 32 vCPUs (AMD EPYC).", "RPBE relaxation of the crystal, with a search for lower electronic states, in the DFT code (4 atoms): 46 s on 32 vCPUs (Intel Xeon).", "r²SCAN phonons and phonon-limited resistivity, in the DFT code, 2 runs (4 atoms): 349 to 1,823 s each on 32 vCPUs (AMD EPYC, Intel Xeon).", "PBEsol phonons and phonon-limited resistivity, in the DFT code (4 atoms): 220 s on 32 vCPUs (AMD EPYC).", "RPBE phonons and phonon-limited resistivity, in the DFT code (4 atoms): 551 s on 32 vCPUs (AMD EPYC 9755).", "r²SCAN with spin–orbit coupling phonons and phonon-limited resistivity, in the DFT code (4 atoms): 2,563 s on 32 vCPUs (Intel Xeon).", "PBEsol phonons and phonon-limited resistivity, in the DFT code (4 atoms): 44 s on one H100.", "RPBE phonons and phonon-limited resistivity, in the DFT code (4 atoms): 45 s on one H100.", "r²SCAN with spin–orbit coupling phonons and phonon-limited resistivity, in the DFT code (4 atoms): 134 s on one H100."]}